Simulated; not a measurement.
{"formula": "Li3Ni2SbO6", "space_group": "C2/m", "property": "band gap", "method": {"name": "HSE06, without phonons or spin–orbit coupling, but for the values that name the coupling", "program": "dft", "known_error": "In our tests on 44 magnetic insulators of 3d metals, HSE06 missed the measured gap, mostly an edge of absorption, by 0.7 eV on average, and was usually too wide."}, "notes": ["Whether the gap is direct is judged in the zone of the magnetic cell, which is twice as large as the crystal's primitive cell and folds its bands.", "Excitations within a partly filled d shell can absorb light far below this gap.", "That is with the moments along c, and is only an estimate, since a magnet's band edges may be other states in the two methods.", "The remaining notes are on the crystal's structure and ground state.", "r²SCAN+U can choose the wrong magnetic order, or give one to a crystal that really has none."], "caution": "The crystal's structure or ground state is in some doubt; see the notes after the results.", "structure": {"cell": {"a": 5.181, "b": 8.964, "c": 5.135, "beta": 109.74}, "sites": [["Li", "2a", 0, 0, 0], ["Li", "4g", 0, 0.3248, 0], ["Ni", "4h", 0, 0.1664, 0.5], ["Sb", "2d", 0, 0.5, 0.5], ["O", "4i", 0.2578, 0, 0.7287], ["O", "8j", 0.237, 0.3404, 0.7333]], "relaxed_in": "r²SCAN+U (U = 2.4 eV on Ni)", "starting_structure": "a measured one from the Crystallography Open Database"}, "values": {"band_gap_eV": 4.71, "gap_type": "indirect", "least_direct_gap_eV": 4.77, "band_gap_with_spin_orbit_eV": 4.71, "sizes_of_the_largest_moments_within_atomic_spheres_μB": {"Ni": 1.7}}, "measured": ["Measured: ordered moment 1.62 μB (for Ni, low-temperature neutron powder diffraction).", "Measured: ordered moment 1.62 μB (for Ni, at a low temperature, by neutron diffraction, on a powder)."], "ground_state": {"method": "r²SCAN+U", "program": "dft", "energy_above_hull_meV_per_atom": 0, "band_gap_eV": 3.69, "band_gap_with_spin_orbit_eV": 3.69, "magnetic_order": "antiferromagnetic"}, "notes_on_the_results": {"notes": ["Spin–orbit coupling doesn't change the gap in r²SCAN+U on this structure, and so is taken not to change HSE06's.", "The remaining notes are on the crystal's structure and ground state.", "Learned potentials relaxed some other structures of this formula and put them higher, and DFT didn't calculate them, so one may still be lower."]}, "run_times": {"this_property": ["HSE06 single point with band energies (24 atoms, 32 k-points, bands at 5 k-points, spin-polarised): 49 s on 16 vCPUs (AMD EPYC)."]}}